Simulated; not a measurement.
{"formula": "Sr2Pd6AuGe", "space_group": "C2/m", "property": "Bader charges", "method": {"name": "r²SCAN, with Bader's analysis of the density", "program": "our DFT code", "known_error": "In our tests on over 100 crystals, our DFT code's and VASP's mean charges of an element differed by 0.01 e in the median, and by about 0.3 e at most, in perchlorates, where our DFT code's match a calculation with all the electrons."}, "notes": ["Sites are numbered by element in the order of the structure's list, and are given only where an element's atoms differ by 0.05 e or more.", "A Bader charge is not an oxidation state: in a salt it's usually smaller, and in an alloy it also counts how the atoms share the space.", "Our own script averages the atoms' charges, and gives any maximum of the density on a bond between two like atoms of a non-metal or metalloid to those atoms.", "Electrons between the atoms, as in an electride, count as an atom's unless the density has a maximum there.", "The values leave out spin–orbit coupling."], "values": {"mean_charges_e": {"Sr": 1.45, "Pd": -0.44, "Au": -0.58, "Ge": 0.34}, "charges_of_unlike_sites_e": {"Pd1": -0.35, "Pd2": -0.49}, "mean_basin_volumes_Å3": {"Sr": 19.2, "Pd": 21.7, "Au": 25.2, "Ge": 16.4}}, "structure": {"cell": {"a": 11.967, "b": 5.454, "c": 8.685, "beta": 132.12}, "sites": [["Sr", "4i", 0.2669, 0, 0.7993], ["Pd", "4i", 0.2515, 0, 0.4104], ["Pd", "8j", -0.0005, 0.2468, 0.73], ["Au", "2a", 0, 0, 0], ["Ge", "2d", 0, 0.5, 0.5]], "relaxed_in": "r²SCAN", "starting_structure": "a calculated one from the Alexandria database"}, "ground_state": {"method": "r²SCAN", "program": "our DFT code", "energy_above_hull_meV_per_atom": 73, "magnetic_order": "none"}, "run_times": {"this_property": ["Our DFT code, r²SCAN single point with Bader charges (10 atoms, 486 k-points): 11 s on 16 vCPUs (AMD EPYC)."]}}